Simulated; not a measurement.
{"formula": "SrO2", "space_group": "I4/mmm", "property": "relaxed structure and ground state", "method": {"name": "r²SCANh", "program": "dft", "in_general": "The crystal is relaxed with density functional theory in a plane-wave PAW code, using r²SCANh, a hybrid of r²SCAN with a tenth of exact exchange, with spin. DFT starts from a learned potential's guess (PET-MAD or PET-OMat) where that lies near the starting structure, and from the starting structure too where the guess goes far. A few collinear magnetic orders are tried wherever a moment survives, and the relaxation keeps the starting symmetry unless such an order lowers it. All this is at 0 K, for perfectly ordered crystals, without zero-point energy, spin–orbit coupling, a Hubbard U or long-range dispersion forces. Here r²SCAN relaxes each crystal first and searches its magnetic orders. r²SCANh then relaxes it again on a coarser k-mesh, and its energy is corrected to the usual mesh by the change that r²SCAN shows between the two. That leaves an error of about 2 meV per atom in an insulator, and up to 20 in a metal. Where both functionals give a crystal no moments and a gap of over 0.15 eV, and r²SCAN shows that the coarser mesh displaces its structure, that is corrected in the same way."}, "structure": {"cell": {"a": 3.532, "c": 6.649}, "sites": [["Sr", "2a", 0, 0, 0], ["O", "4e", 0, 0, 0.389]], "relaxed_in": "r²SCANh", "starting_structure": "a measured one from the Crystallography Open Database", "before_relaxation": {"space_group": "I4/mmm", "cell": {"a": 3.55, "c": 6.55}, "sites": [["Sr", "2a", 0, 0, 0], ["O", "4e", 0, 0, 0.397]]}}, "values": {"volume_Å3_per_atom": 13.82, "density_g_per_cm3": 4.79, "formation_energy_eV_per_atom": -2.077, "band_gap_eV": 4.33, "least_direct_gap_eV": 4.33, "magnetic_order": "none"}, "measured": ["Measured at an unlisted temperature: a = 3.550 Å and c = 6.550 Å (Zeitschrift für Kristallographie 92, 344, 1935; COD 1010114). Cells that old were often given in kX units, and so may be 0.2% too short. The relaxed volume is 0.5% larger. In the measured cell, the relaxed fractional coordinates put every atom within 0.06 Å of its measured place."], "notes_on_the_results": {"notes": ["Relaxed SrO₂: space group I4/mmm, 3 atoms in the primitive cell, 13.82 Å³ per atom, 4.79 g/cm³", "Neighbours: Sr has 10 O (2 at 2.59 and 8 at 2.60 Å). O has 1 O at 1.48 Å and 5 Sr (1 at 2.59 and 4 at 2.60 Å). The shortest Sr–Sr distance is 3.53 Å.", "Formation energy: −2.077 eV per atom, from fcc Sr (space group Fm-3m, ferromagnetic in the lowest state that our search found in r²SCANh, unlike the real metal; the moments lower it by about 15 meV per atom) and O₂ molecules.", "Magnetism: no moments.", "r²SCAN had relaxed the crystal to 13.92 Å³ per atom.", "Band gap (r²SCANh): 4.33 eV, direct, at the zone-boundary point k = (0, 0, 1). On this structure r²SCAN's gap is 3.43 eV, and direct. Here k is in the reciprocal axes of the conventional cell."]}, "run_times": {"this_calculation": ["r²SCAN single point, 4 runs (3 atoms): from 3 s (864 k-points) to 4 s (75 k-points) on 4 vCPUs (Intel Xeon), summing to 15 s.", "r²SCAN relaxation (3 atoms, 200 k-points, 6 steps): 3 s on 4 vCPUs (AMD EPYC 9R45).", "r²SCANh relaxation (3 atoms, 75 k-points, 5 steps): 7 s on 16 vCPUs (AMD EPYC).", "r²SCAN single point with band energies, 2 runs (3 atoms, 200 k-points): 2 s (bands at 10 k-points) and 8 s (bands at 114 k-points) on 4 vCPUs (Intel Xeon).", "r²SCANh single point with band energies (3 atoms, 128 k-points, bands at 1 k-point): 4 s on 16 vCPUs (AMD EPYC).", "Together these used 4.8 vCPU-minutes."]}}